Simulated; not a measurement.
{"formula": "C10H12Co2N2O10", "space_group": "P2_1/c", "property": "orbital make-up of the electronic states", "method": {"name": "r²SCAN+rVV10, with Löwdin's projections of the states", "program": "our DFT code", "known_error": "In our tests on 61 crystals, our DFT code and VASP agreed within 0.05 eV on a centre and 1 point on a share nine times in ten, but another choice of orbitals often changes a share by 10 to 60% of itself, and typically moves a centre by 0.1 eV, or by 0.3 for an early metal's d and 0.7 for a metal's p."}, "notes": ["Our DFT code projects the states on free atoms' orbitals, made orthogonal by Löwdin's method, and our own script averages over energy, so counts and shares are approximate.", "A shell's centre is the mean energy of the middle 80% of its filled states, over all its element's atoms, and its marks are the means around their 10% and 90% points. Its count includes its share of the bonds, so a formally empty shell has one too.", "What a shell has below the lowest energy that is counted, as in the 2s bands of N, O and F, is left out, so its count can be short.", "Energies are from the valence-band top, and states are counted down to −12 eV. A shell may have gaps between its marks, so its centre is a mean and needn't be a level. Weight in a distant band can pull a mark far out, and the centre too.", "The shares of the highest filled and the lowest empty state are means over any states that are degenerate with them. Those within 0.3 eV can differ, since a flatter band nearby can outweigh that state.", "The rest of the states lies in shells that aren't named, such as most elements' outer s, or in no orbital, as between the atoms. Most metals' empty p shells aren't projected on, so their neighbours' counts and shares take in part of that weight.", "The remaining notes are on the crystal's structure and ground state.", "Without a U, the gap in r²SCAN+rVV10 of a compound with moments on an open d shell can be several times too narrow.", "r²SCAN+rVV10 can choose the wrong magnetic order, or give one to a crystal that really has none."], "caution": "The crystal's structure or ground state is in some doubt; see the notes after the results.", "structure": {"cell": {"a": 6.803, "b": 13.994, "c": 9.857, "beta": 131.42}, "sites": [["N", "4e", 0.0997, 0.071, 0.4595], ["H", "4e", 0.0425, 0.5389, 0.5974], ["H", "4e", 0.2008, 0.089, 0.9057], ["H", "4e", 0.2574, 0.6389, 0.1758], ["H", "4e", 0.4361, 0.5118, 0.1052], ["H", "4e", 0.4267, 0.2105, 0.8058], ["H", "4e", 0.359, 0.7056, 0.4767], ["Co", "4e", 0.2649, 0.1885, 0.4222], ["C", "4e", 0.0481, 0.1049, 0.9109], ["C", "4e", 0.1411, 0.5766, 0.0968], ["C", "4e", 0.1842, 0.1564, 0.0884], ["C", "4e", 0.1556, 0.6647, 0.7547], ["C", "4e", 0.2405, 0.5064, 0.0571], ["O", "4e", 0.0942, 0.7471, 0.771], ["O", "4e", 0.1899, 0.1173, 0.2056], ["O", "4e", 0.2917, 0.2364, 0.1121], ["O", "4e", 0.3781, 0.6281, 0.8709], ["O", "4e", 0.4563, 0.194, 0.9155]], "relaxed_in": "r²SCAN+rVV10", "starting_structure": "a measured one from the Crystallography Open Database"}, "values": {"filled_shells": {"N 2p": {"electrons_per_atom": 3.2, "centre_eV": -5.47, "lower_mark_eV": -9.1, "upper_mark_eV": -2.7}, "H 1s": {"electrons_per_atom": 0.5, "centre_eV": -7.06, "lower_mark_eV": -9.5, "upper_mark_eV": -4.2}, "Co 3d": {"electrons_per_atom": 7.2, "centre_eV": -1.85, "lower_mark_eV": -4.9, "upper_mark_eV": -0.1}, "C 2p": {"electrons_per_atom": 2.3, "centre_eV": -6.46, "lower_mark_eV": -9.4, "upper_mark_eV": -2.8}, "O 2p": {"electrons_per_atom": 4.8, "centre_eV": -4.96, "lower_mark_eV": -8.9, "upper_mark_eV": -2.2}}, "shares_within_0.3_eV_of_the_valence_band_top_percent": {"Co 3d": 88, "O 2p": 8, "C 2p": 2, "N 2p": 1, "the rest": 1}, "shares_within_0.3_eV_of_the_conduction_band_bottom_percent": {"Co 3d": 47, "N 2p": 26, "C 2p": 22, "O 2p": 2, "the rest": 2}, "shares_of_the_highest_filled_state_percent": {"Co 3d": 86, "O 2p": 11, "C 2p": 2, "N 2p": 1, "the rest": 1}, "shares_of_the_lowest_empty_state_percent": {"Co 3d": 58, "C 2p": 19, "N 2p": 19, "O 2p": 3, "the rest": 2}}, "ground_state": {"method": "r²SCAN+rVV10", "program": "our DFT code", "energy_above_hull_meV_per_atom": 148, "magnetic_order": "antiferromagnetic"}, "notes_on_the_results": {"notes": ["The remaining notes are on the crystal's structure and ground state.", "Its volume ends 6% smaller than in the measured structure from which it began."]}, "run_times": {"this_property": ["Our DFT code, r²SCAN+rVV10 single point with density of states (144 atoms, 3×3×3 k-mesh, 144-point k-mesh for the density of states, spin-polarised): 26 min on 16 vCPUs (AMD EPYC)."]}}